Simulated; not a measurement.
{"formula": "ZnAl2SiO6", "space_group": "C2/c", "property": "phonon spectrum", "method": {"name": "harmonic phonons by finite displacements in r²SCAN", "program": "The DFT code for the forces and phonopy 4.13 for the interpolation, with our own scripts for the force constants and sums", "known_error": "In our tests of r²SCAN on insulators without moments, the highest optical frequency at Γ, without any longitudinal shift, was typically 1.3% from the measured one (91 crystals) and the entropy at 298 K 1.2% (62), with nine in ten within about 6 and 4%, but one soft polar mode was 30% too low."}, "notes": ["The force constants are from frozen waves at 6 distinct wavevectors, on a superlattice that is at least 11 Å across.", "The LO–TO splitting is from Born charges and ε∞ found by perturbation theory with r²SCAN.", "The optical frequencies at Γ are without the shift of the longitudinal modes.", "The sums over the modes are given whether or not the crystal survives to each temperature, and leave out anharmonicity and thermal expansion.", "An instability between the calculated wavevectors could be missed, as could a weak one to a uniform strain.", "The Debye temperature is that of a Debye spectrum with the same mean frequency, and can lie far from the usual one, which rests on the sound waves.", "The dispersion's lines are in the reciprocal axes of the conventional cell, and run from Γ up to the wave that doubles the primitive cell. A point with * is interpolated, which is least sure for the lowest branches, and can make a real mode imaginary. At ζ = 0 the longitudinal modes have their shift for that direction.", "Wavevectors q are in the reciprocal axes of the conventional cell.", "The remaining notes are on the crystal's structure and ground state.", "The gap in r²SCAN is typically 20 to 30% too narrow, by our tests."], "structure": {"cell": {"a": 10.868, "b": 11.058, "c": 5.59, "beta": 120.1}, "sites": [["Zn", "4e", 0, 0.1268, 0.25], ["Al", "8f", 0.2206, 0.0802, 0.1614], ["Si", "4e", 0, 0.7224, 0.25], ["O", "8f", 0.0774, 0.189, 0.0237], ["O", "8f", 0.1176, 0.3537, 0.7257], ["O", "8f", 0.1794, 0.0314, 0.4126]], "relaxed_in": "r²SCAN", "starting_structure": "a calculated one from the Alexandria database"}, "values": {"has_imaginary_modes": false, "highest_frequency_cm-1": 1228, "optical_frequencies_at_gamma_cm-1": [40, 78, 86, 108, 121, 139, 143, 155, 181, 182, 195, 207, 216, 224, 239, 264, 264, 269, 318, 322, 322, 333, 339, 352, 362, 383, 409, 425, 442, 459, 462, 466, 522, 527, 538, 540, 556, 573, 588, 610, 620, 667, 705, 724, 729, 855, 862, 865, 869, 940, 958, 968, 987, 1103, 1124, 1134, 1145], "highest_longitudinal_frequency_at_gamma_cm-1": 1228, "frequencies_at_zone_boundary_cm-1": {"q = (1, 0, 1/2)": [45, 45, 84, 84, 103, 103, 130, 130, 156, 156, 179, 179, 210, 210, 228, 228, 234, 234, 254, 254, 275, 275, 312, 312, 345, 345, 359, 359, 372, 372, 447, 447, 452, 452, 488, 488, 530, 530, 542, 542, 585, 585, 635, 635, 686, 686, 735, 735, 859, 859, 889, 889, 957, 957, 996, 996, 1112, 1112, 1153, 1153], "q = (1/2, 1/2, 0)": [52, 60, 63, 72, 106, 108, 122, 134, 140, 150, 155, 160, 182, 191, 211, 220, 240, 242, 244, 245, 272, 301, 309, 332, 333, 336, 353, 368, 387, 412, 437, 444, 458, 464, 482, 494, 521, 548, 558, 564, 597, 598, 604, 644, 648, 686, 719, 753, 852, 865, 871, 903, 952, 957, 980, 983, 1110, 1116, 1138, 1199], "q = (1/2, 1/2, 1/2)": [57, 81, 94, 104, 112, 123, 128, 138, 150, 153, 180, 190, 204, 206, 220, 223, 230, 245, 253, 254, 273, 285, 298, 304, 304, 342, 359, 359, 380, 427, 438, 449, 452, 465, 485, 499, 513, 519, 540, 555, 580, 588, 620, 633, 674, 681, 716, 769, 864, 867, 873, 914, 950, 974, 977, 999, 1102, 1128, 1144, 1149], "q = (1, 0, 0)": [65, 79, 88, 93, 94, 96, 114, 116, 133, 157, 180, 184, 190, 196, 212, 218, 237, 241, 243, 259, 280, 304, 313, 314, 325, 338, 347, 370, 378, 411, 425, 454, 454, 468, 494, 504, 518, 523, 553, 581, 582, 597, 626, 627, 684, 685, 691, 749, 859, 868, 877, 919, 947, 950, 959, 1001, 1107, 1129, 1159, 1168], "q = (0, 0, 1/2)": [86, 86, 103, 103, 109, 109, 140, 140, 171, 171, 183, 183, 196, 196, 215, 215, 243, 243, 262, 262, 271, 271, 286, 286, 335, 335, 363, 363, 410, 410, 438, 438, 454, 454, 497, 497, 527, 527, 548, 548, 590, 590, 601, 601, 666, 666, 759, 759, 864, 864, 893, 893, 966, 966, 996, 996, 1112, 1112, 1142, 1142]}, "dispersion_cm-1": {"(ζ, 0, 0)": {"ζ = 0": [0, 0, 0, 40, 78, 86, 108, 121, 139, 143, 156, 181, 183, 195, 207, 216, 224, 239, 264, 264, 269, 318, 322, 322, 339, 346, 352, 362, 383, 415, 425, 442, 459, 462, 466, 522, 527, 538, 556, 570, 573, 588, 610, 655, 667, 705, 729, 740, 855, 862, 869, 874, 958, 959, 968, 987, 1103, 1124, 1134, 1217], "ζ = 1/2*": [52, 69, 82, 85, 90, 118, 124, 128, 137, 142, 152, 166, 173, 189, 212, 216, 226, 244, 247, 263, 272, 304, 306, 331, 332, 343, 343, 374, 387, 417, 419, 445, 456, 466, 480, 510, 518, 541, 554, 572, 580, 602, 622, 633, 655, 693, 718, 753, 852, 867, 876, 885, 948, 960, 979, 986, 1110, 1117, 1140, 1203], "ζ = 1": [65, 79, 88, 93, 94, 96, 114, 116, 133, 157, 180, 184, 190, 196, 212, 218, 237, 241, 243, 259, 280, 304, 313, 314, 325, 338, 347, 370, 378, 411, 425, 454, 454, 468, 494, 504, 518, 523, 553, 581, 582, 597, 626, 627, 684, 685, 691, 749, 859, 868, 877, 919, 947, 950, 959, 1001, 1107, 1129, 1159, 1168]}, "(0, ζ, 0)": {"ζ = 0": [0, 0, 0, 40, 78, 86, 108, 121, 139, 151, 155, 181, 182, 195, 207, 216, 224, 239, 264, 264, 269, 318, 322, 323, 333, 339, 352, 383, 404, 409, 442, 443, 461, 462, 466, 522, 527, 540, 540, 556, 573, 588, 610, 620, 676, 705, 724, 729, 855, 865, 869, 932, 940, 958, 968, 999, 1103, 1134, 1145, 1162], "ζ = 1/2*": [43, 62, 64, 66, 91, 96, 114, 118, 139, 149, 155, 179, 192, 196, 205, 218, 230, 235, 256, 266, 277, 308, 319, 324, 331, 333, 351, 379, 385, 403, 440, 448, 459, 465, 479, 513, 529, 529, 541, 571, 581, 597, 608, 627, 679, 700, 703, 741, 856, 867, 871, 926, 942, 954, 966, 1000, 1105, 1128, 1154, 1165], "ζ = 1": [65, 79, 88, 93, 94, 96, 114, 116, 133, 157, 180, 184, 190, 196, 212, 218, 237, 241, 243, 259, 280, 304, 313, 314, 325, 338, 347, 370, 378, 411, 425, 454, 454, 468, 494, 504, 518, 523, 553, 581, 582, 597, 626, 627, 684, 685, 691, 749, 859, 868, 877, 919, 947, 950, 959, 1001, 1107, 1129, 1159, 1168]}, "(0, 0, ζ)": {"ζ = 0": [0, 0, 0, 40, 78, 86, 108, 124, 139, 143, 158, 181, 185, 195, 207, 216, 224, 239, 264, 264, 269, 318, 322, 322, 339, 352, 362, 369, 383, 425, 427, 442, 459, 462, 467, 522, 527, 538, 540, 556, 573, 588, 610, 622, 667, 705, 729, 731, 855, 862, 869, 924, 958, 968, 987, 1004, 1103, 1124, 1134, 1145], "ζ = 1/4*": [51, 60, 70, 87, 94, 99, 138, 145, 148, 149, 159, 185, 186, 199, 203, 220, 235, 239, 250, 262, 268, 298, 298, 319, 337, 344, 365, 370, 392, 421, 422, 450, 456, 459, 486, 509, 518, 534, 550, 553, 565, 590, 615, 616, 659, 686, 747, 747, 857, 869, 875, 914, 958, 967, 989, 1003, 1106, 1119, 1139, 1144], "ζ = 1/2": [86, 86, 103, 103, 109, 109, 140, 140, 171, 171, 183, 183, 196, 196, 215, 215, 243, 243, 262, 262, 271, 271, 286, 286, 335, 335, 363, 363, 410, 410, 438, 438, 454, 454, 497, 497, 527, 527, 548, 548, 590, 590, 601, 601, 666, 666, 759, 759, 864, 864, 893, 893, 966, 966, 996, 996, 1112, 1112, 1142, 1142]}}, "density_of_states": {"bin_width_cm-1": 100, "percent_of_modes": [7, 15, 14, 12, 11, 11, 7, 3, 6, 8, 0, 7, 0]}, "mean_frequency_cm-1": 479, "mean_frequency_by_element_cm-1": {"Zn": 180, "Al": 486, "Si": 606, "O": 505}, "debye_temperature_of_the_mean_frequency_K": 918, "widest_gap_cm-1": 98, "branch_groups": [{"branches": 48, "range_cm-1": [0, 774], "kinetic_energy_percent": {"O": 56, "Al": 23, "Zn": 12}}, {"branches": 4, "range_cm-1": [851, 933], "kinetic_energy_percent": {"O": 75, "Al": 18}}, {"branches": 4, "range_cm-1": [940, 1004], "kinetic_energy_percent": {"O": 78, "Si": 15}}, {"branches": 4, "range_cm-1": [1102, 1228], "kinetic_energy_percent": {"O": 77, "Si": 18}}], "zero_point_energy_meV_per_atom": 89.0, "vibrational_free_energy_meV_per_atom": {"50 K": 89, "100 K": 88, "200 K": 80, "298 K": 66, "600 K": -8, "1000 K": -157}, "vibrational_entropy_J_per_K_mol_atoms": {"50 K": 1.2, "100 K": 4.1, "200 K": 10.6, "298 K": 16.3, "600 K": 29.8, "1000 K": 41.5}, "isochoric_heat_capacity_J_per_K_mol_atoms": {"50 K": 2.5, "100 K": 6.4, "200 K": 12.5, "298 K": 16.4, "600 K": 21.7, "1000 K": 23.6}, "isochoric_specific_heat_at_298_K_J_per_g_K": 0.673, "mean_on_site_force_constant_N_per_m": {"Zn": 189, "Al": 470, "Si": 779, "O": 341}, "rms_displacement_along_one_axis_at_298_K_Å": {"Zn": 0.103, "Al": 0.078, "Si": 0.076, "O": 0.104}, "rms_displacement_along_one_axis_at_0_K_Å": {"Zn": 0.046, "Al": 0.044, "Si": 0.041, "O": 0.06}, "rms_displacement_by_axis_at_298_K_Å": {"Zn": {"a": 0.072, "b": 0.117, "c": 0.097}, "Al": {"a": 0.069, "b": 0.083, "c": 0.076}, "Si": {"a": 0.065, "b": 0.078, "c": 0.082}, "O": {"a": 0.091, "b": 0.113, "c": 0.102}}}, "ground_state": {"method": "r²SCAN", "program": "dft", "energy_above_hull_meV_per_atom": 102, "magnetic_order": "none"}, "notes_on_the_results": {"notes": ["The zone's boundary is listed only where a wave doubles the cell. The softest mode there has 47% of its kinetic energy on O, 34% on Zn and 12% on Al. O moves furthest."]}, "run_times": {"this_property": ["r²SCAN single point, 35 runs (20 atoms, 32 k-points): 10 to 30 s each on 4 vCPUs, summing to 11 min.", "r²SCAN single point, 107 runs (40 atoms, 16 k-points): 6 to 30 s each on 16 vCPUs, summing to 17 min.", "r²SCAN DFPT permittivity and Born charges with their ground state (20 atoms, 36 k-points, further k-points of its own for the field's response): 13 s on 16 vCPUs (AMD EPYC).", "phonopy, phonon spectrum and thermal properties from given force constants (20 atoms): 5 s on 4 vCPUs (AMD EPYC).", "phonopy, phonon density of states from given force constants (20 atoms): 2 s on 4 vCPUs (AMD EPYC).", "phonopy, phonon dispersion from given force constants (20 atoms): 1 s on 4 vCPUs (AMD EPYC).", "Together these used 5.3 vCPU-hours."]}}